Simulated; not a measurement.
{"formula": "Li2SnI6", "space_group": "P-31m", "property": "spin–orbit splittings at the band edges", "method": {"name": "r²SCAN with spin–orbit coupling", "program": "dft", "known_error": "In our tests on 11 semiconductors with no atom heavier than tellurium, r²SCAN's split-off energies were typically 5% under the measured ones (in Carrier and Wei, arXiv:cond-mat/0403409), while its gaps are usually too narrow, and its spin splittings have had only one test against measurement (Sakano et al., arXiv:1205.3005)."}, "notes": ["The bands, and so the gap, were made self-consistent with spin–orbit coupling, with no atom moved.", "The crystal has an inversion, which with time reversal keeps every level twofold, so no band's spins are split.", "Coordinates of k are in the reciprocal axes of the conventional cell.", "The remaining notes are on the crystal's structure and ground state.", "With spin–orbit coupling a gap in r²SCAN+rVV10 is usually too narrow, so it needn't be nearer the real one than the gap without."], "caution": "The crystal's structure or ground state is in some doubt; see the notes after the results.", "values": {"r²SCAN_gap_without_the_coupling_eV": 0.92, "r²SCAN_gap_with_the_coupling_eV": 0.72, "valence_top_at": "Γ", "conduction_bottom_at": "near k = (0.67, −0.33, 0.31)", "valence_spin_splitting_meV": 0, "valence_spin_splitting_coefficient_α_eV_Å": 0, "conduction_spin_splitting_meV": 0, "conduction_spin_splitting_coefficient_α_eV_Å": 0}, "structure": {"cell": {"a": 7.207, "c": 6.916}, "sites": [["Li", "2c", "1/3", "2/3", 0], ["Sn", "1a", 0, 0, 0], ["I", "6k", 0.3259, 0, 0.2422]], "relaxed_in": "r²SCAN+rVV10", "starting_structure": "a calculated one, made by putting other elements into a structure from the Materials Project or the Crystallography Open Database and relaxing it with the learned potential PET-OMat"}, "ground_state": {"method": "r²SCAN+rVV10", "program": "dft", "energy_above_hull_meV_per_atom": 7, "magnetic_order": "none"}, "notes_on_the_results": {"notes": ["Without the coupling, neither edge is a threefold level that lies clear of the other bands, so no split-off energy is given.", "The remaining notes are on the crystal's structure and ground state.", "At its size, the gap in r²SCAN+rVV10 is typically 20 to 40% too narrow, by our tests, and can be under half the real one."]}, "run_times": {"this_property": ["r²SCAN single point, 2 runs (9 atoms): 9 s (4×4×4 k-mesh) and 10 s (150 k-points) on 4 vCPUs (Intel Xeon).", "r²SCAN single point with band energies, 3 runs (9 atoms, 4×4×4 k-mesh): from 8 s (bands at 12 k-points) to 23 s (bands at 34 k-points) on 4 vCPUs (Intel Xeon), summing to 45 s.", "r²SCAN+SOC single point with band energies (9 atoms, 4×4×4 k-mesh, with a search for the band edges over many further k-points): 24 s on 16 vCPUs (Intel Xeon).", "Together these used 11 vCPU-minutes."]}}